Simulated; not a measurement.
{"formula": "BaCuGaF6", "space_group": "C2", "property": "spin–orbit splittings at the band edges", "method": {"name": "r²SCAN with spin–orbit coupling", "program": "dft", "known_error": "In our tests on 11 semiconductors with no atom heavier than tellurium, r²SCAN's split-off energies were typically 5% under the measured ones (in Carrier and Wei, arXiv:cond-mat/0403409), while its gaps are usually too narrow, and its spin splittings have had only one test against measurement (Sakano et al., arXiv:1205.3005)."}, "notes": ["The bands, and so the gap, were made self-consistent with spin–orbit coupling, with no atom moved.", "Coordinates of k are in the reciprocal axes of the conventional cell.", "The remaining notes are on the crystal's structure and ground state.", "r²SCAN puts Cu's and Ag's filled d levels too high, so such a compound's gap is typically 1 to 2 eV too narrow, and can close."], "structure": {"cell": {"a": 5.566, "b": 9.66, "c": 5.245, "beta": 92.63}, "sites": [["Ba", "2a", 0, 0, 0], ["Cu", "2b", 0, 0.3341, 0.5], ["Ga", "2b", 0, 0.678, 0.5], ["F", "4c", 0.1785, 0.543, 0.3359], ["F", "4c", 0.1846, 0.821, 0.3366], ["F", "4c", 0.2258, 0.693, 0.7764]], "relaxed_in": "r²SCAN", "starting_structure": "a calculated one from the Alexandria database"}, "values": {"r²SCAN_gap_without_the_coupling_eV": 1.78, "r²SCAN_gap_with_the_coupling_eV": 1.76, "valence_top_at": "near k = (0, 1, 0.48)", "conduction_bottom_at": "Γ", "valence_spin_splitting_meV": 0, "valence_spin_splitting_coefficient_α_eV_Å": "under 0.05", "conduction_spin_splitting_meV": 0, "conduction_spin_splitting_coefficient_α_eV_Å": "under 0.05"}, "ground_state": {"method": "r²SCAN", "program": "dft", "energy_above_hull_meV_per_atom": 127, "magnetic_order": "none"}, "notes_on_the_results": {"notes": ["Without the coupling, neither edge is a threefold level that lies clear of the other bands, so no split-off energy is given.", "Spins at the valence edge: the band's two branches lie within 1 meV of each other. Near the zone-boundary point k = (0, 1, 0.5) they have no splitting that is linear in k, or one with a coefficient under 0.05 eV Å. The fit gives about 0.007, which is too small to be resolved here.", "Spins at the conduction edge: the band's two branches lie within 1 meV of each other. Near Γ they have no splitting that is linear in k, or one with a coefficient under 0.05 eV Å. The fit gives about 0.005, which is too small to be resolved here."]}, "run_times": {"this_property": ["r²SCAN+SOC single point with band energies (9 atoms, 64 k-points, with a search for the band edges over many further k-points): 25 s on 16 vCPUs (AMD EPYC)."]}}